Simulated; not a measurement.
{"formula": "Y2ZnGa", "space_group": "P4/mmm", "property": "optical response and colour of a metal", "method": {"name": "r²SCAN", "program": "dft", "known_error": "In our tests on 21 metals, its reflectance near 633 nm missed the measured one by 4 percentage points in the median, but by 19 to 28 in copper, TiN and AuAl₂, and in an earlier test by 38 in VN."}, "notes": ["The spectrum is that of independent particles, without local fields or spin–orbit coupling. The free electrons' damping isn't calculated, but taken as 0.1 eV. The transitions between bands are smeared by 0.1 eV, and their lifetimes, which would smooth peaks and dips, are left out.", "A reflectance is a flat surface's at normal incidence, and the colour is that of its mirror reflection in daylight. They and ε are means over polarisations. The film is free-standing and has that mean ε, and the sunlight is AM1.5G. The sphere is far smaller than the wavelength, and a value for a range is a mean over photon energy. The dip is the lowest clear local minimum from 390 to 750 nm, and its place is only rough.", "The lowest plasmon is taken as the first energy at which ε₁ rises through zero with an ε₂ under 2, or under 5 if that zero is sharp. The strongest peak of energy loss can lie far higher. Over 8 eV ε₁ often grazes zero, so the plasmon can be many eV wide, and another zero could have counted. Its energy hasn't been tested against measurement."], "caution": "The crystal's structure or ground state is in some doubt; see the notes after the results.", "values": {"unscreened_plasma_energy_of_free_electrons_eV": 3.77, "least_unscreened_plasma_energy_over_polarisations_eV": 3.39, "polarisation_of_plasmon_and_onset": "across c", "lowest_plasmon_eV": 13.35, "interband_onset_eV": null, "reflectance_percent": {"450 nm": 55, "550 nm": 55, "633 nm": 58, "650 nm": 59}, "permittivity_at_633_nm": {"ε1": -1.3, "ε2": 25}, "dip_in_reflectance": {"wavelength_nm": 500, "reflectance_percent": 53}, "interband_ε2": {"0.5 eV": 13, "0.75 eV": 10, "1 eV": 15, "1.25 eV": 28, "1.5 eV": 34, "2 eV": 24, "3 eV": 16, "5 eV": 5.3}, "plasmonic_quality_−ε1/ε2_at_633_nm": 0.05, "colour_CIELAB": {"L*": 79, "a*": 3, "b*": 0, "C*": 3}, "sunlight_absorbed_by_an_opaque_piece_percent": 44, "daylight_through_a_10_nm_film_percent": 21, "width_of_hyperbolic_range_eV": 0.0, "absorption_of_a_small_sphere_in_water_um2_per_um3": {"400 to 700 nm": 14, "700 to 1350 nm": 3.5}, "mean_interband_ε2_from_800_to_2500_nm": 20}, "structure": {"cell": {"a": 3.565, "c": 7.131}, "sites": [["Y", "2g", 0, 0, 0.2487], ["Zn", "1c", 0.5, 0.5, 0], ["Ga", "1d", 0.5, 0.5, 0.5]], "relaxed_in": "r²SCAN", "starting_structure": "a calculated one from the Alexandria database"}, "ground_state": {"method": "r²SCAN", "program": "dft", "energy_above_hull_meV_per_atom": 42, "magnetic_order": "none"}, "notes_on_the_results": {"notes": ["The free electrons' plasma energy is 3.77 eV (3.9 across c and 3.4 along c). The plasmon is given for light polarised across c, where the crystal conducts best. That polarisation's ε₁ first rises through zero at 0.74 eV, but with an ε₂ of 11 that is too damped to count as a plasmon. The lowest zero that is sharp, or has little loss, is the plasmon at 13.35 eV.", "Up to 8 eV, the mean ε₂ of the transitions between bands has local peaks of 34 at 1.5 eV and 6.8 at 6.4 eV. For light polarised across c, the ε₂ of the transitions between bands is already over 1 at 0.3 eV, the lowest energy that is looked at, so no onset is given. A clear window, in which it stays under 1 just above the plasmon, is looked for only where the plasmon lies under 5 eV.", "At 633 nm, by axis, ε is −3.2 + 23i across c and 2.7 + 28i along c.", "The absorption of a small sphere of it in water has no strong, clear peak between 0.5 and 5 eV, but rises to 94 μm² per μm³ by 5 eV. The sphere's plasmon needs ε₁ near −3.5 and a small ε₂.", "From 1.68 eV to 2.10 eV, ε₁ is negative for one polarisation and positive for another. But to count as hyperbolic it has to be larger in size than ε₂ in both, and no such range is 0.05 eV wide. Within that stretch it comes nearest at 1.89 eV, where ε is −3.4 + 25i across c and 4.0 + 28i along c.", "The remaining notes are on the crystal's structure and ground state.", "Another structure of this formula, one from the Materials Project in space group Fm-3m, lies 13 meV per atom below the crystal."]}, "run_times": {"this_property": ["r²SCAN single point with independent-particle optics (4 atoms, 648 k-points, 324-point k-mesh for the optics, 62 bands, k·p interpolation between the k-points): 33 s on 4 vCPUs (AMD EPYC)."]}}